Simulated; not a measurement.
{"formula": "Au5As", "space_group": "Amm2", "property": "orbital make-up of the electronic states", "method": {"name": "r²SCAN, with Löwdin's projections of the states", "program": "our DFT code", "known_error": "In our tests on 61 crystals, our DFT code and VASP agreed within 0.05 eV on a centre and 1 point on a share nine times in ten, but another choice of orbitals often changes a share by 10 to 60% of itself, and typically moves a centre by 0.1 eV, or by 0.3 for an early metal's d and 0.7 for a metal's p."}, "notes": ["Our DFT code projects the states on free atoms' orbitals, made orthogonal by Löwdin's method, and our own script averages over energy, so counts and shares are approximate.", "A shell's centre is the mean energy of the middle 80% of its filled states, over all its element's atoms, and its marks are the means around their 10% and 90% points. Its count includes its share of the bonds, so a formally empty shell has one too.", "Energies are from the Fermi level, and states are counted down to −12 eV, or −17 for As 4s and As 4p. A shell may have gaps between its marks, so its centre is a mean and needn't be a level. Weight in a distant band can pull a mark far out, and the centre too.", "Densities of states are of both spins, and are converged to about 5%, except beside narrow peaks and in dips. Those at the Fermi level are averaged over about 0.1 eV, so beside a steep edge they take in its tail.", "These states are calculated without spin–orbit coupling, which would split Au 5d."], "caution": "Some of these results are doubtful; see the notes after them.", "values": {"filled_shells": {"Au 5d": {"electrons_per_atom": 9.7, "centre_eV": -4.34, "lower_mark_eV": -6.3, "upper_mark_eV": -2.4}, "As 4s": {"electrons_per_atom": 1.9, "centre_eV": -10.79, "lower_mark_eV": -13.2, "upper_mark_eV": -3.0}, "As 4p": {"electrons_per_atom": 3.4, "centre_eV": -4.19, "lower_mark_eV": -7.7, "upper_mark_eV": -0.7}}, "states_at_the_fermi_level_per_eV_per_atom": 0.25, "mean_states_per_eV_per_atom_in_ranges_from_the_fermi_level": {"−1.5 to 0 eV": 0.34, "−0.3 to 0 eV": 0.24, "0 to 0.3 eV": 0.28, "0 to 1.5 eV": 0.33}, "shares_at_the_fermi_level_percent": {"As 4p": 28, "Au 5d": 25, "As 4s": 1, "the rest": 46}, "states_at_the_fermi_level_per_eV_per_atom_of_its_element": {"Au 5d": 0.076, "As 4s": 0.022, "As 4p": 0.42}}, "structure": {"cell": {"a": 4.877, "b": 2.869, "c": 15.298}, "sites": [["Au", "2a", 0, 0, 0], ["Au", "2a", 0, 0, 0.3345], ["Au", "2a", 0, 0, 0.6675], ["Au", "2b", 0.5, 0, 0.1068], ["Au", "2b", 0.5, 0, 0.4412], ["As", "2b", 0.5, 0, 0.7678]], "relaxed_in": "r²SCAN", "starting_structure": "a calculated one from the Alexandria database"}, "ground_state": {"method": "r²SCAN", "program": "our DFT code", "energy_above_hull_meV_per_atom": 147, "magnetic_order": "none"}, "repeats": [{"of": "the analysis of the shells", "report": ["Our own script projected VASP's r²SCAN states of our DFT code's structure on free atoms' orbitals, made orthogonal by Löwdin's method, so counts and shares are approximate.", "Filled states per atom, of the shells that this analysis covers, with their centre, and in brackets their mean energies around the 10% and the 90% mark: Au 5d, 9.7 electrons at −4.36 eV (−6.31 to −2.47); As 4s, 1.9 electrons at −10.84 eV (−13.22 to −3.04); As 4p, 3.4 electrons at −4.17 eV (−7.67 to −0.69).", "Energies are from the Fermi level, and states are counted down to −12 eV, or −17 for As 4s and As 4p. A shell may have gaps between its marks, and a little weight in a distant band can pull either one far out."]}, {"of": "the analysis of the Fermi level", "report": ["Our own script projected VASP's r²SCAN states of our DFT code's structure on free atoms' orbitals, made orthogonal by Löwdin's method, so counts and shares are approximate.", "States at the Fermi level, per eV and per atom of each element: Au 5d 0.078, As 4s 0.022 and As 4p 0.444. So the states there are 25% Au 5d, 1% As 4s, 28% As 4p and 46% in other orbitals.", "All the states, of both spins, per eV and atom: 0.266 at the Fermi level. Below it they average 0.241 over 0.3 eV and 0.339 over 1.5 eV, and above it 0.282 and 0.327.", "Within 1.5 eV of the Fermi level, and averaged over about 0.1 eV, that density is highest (0.45) at −1.10 eV. It is lowest (0.24) at −0.10 eV."]}], "notes_on_the_results": {"notes": ["Within 1.5 eV of the Fermi level the density of states, per eV and atom and averaged over about 0.1 eV, is highest (0.45) at −1.10 eV. Within 1.5 eV of the Fermi level it is lowest (0.24) at −0.10 eV.", "The rest of the states lies in shells that aren't named, such as most elements' outer s, or in no orbital, as between the atoms. At the Fermi level it is so large that the named shells are a poor description. Most metals' empty p shells aren't projected on, so their neighbours' counts and shares take in part of that weight."]}, "run_times": {"this_property": ["Our DFT code, r²SCAN single point with density of states (6 atoms, 1,183 k-points, 7,406-point k-mesh for the density of states): 1.8 min on 16 vCPUs (Intel Xeon)."]}}